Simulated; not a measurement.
{"material": "amorphous Zr₅₀Hf₃₆Mg₁₄ oxide", "family": "amorphous high-κ oxides", "design": {"base": "Zr", "second": "Mg", "second_percent": 14, "third": "Hf", "third_percent": 36, "fourth": null, "fourth_percent": 0, "nitrogen": 0}, "nominal_atomic_percent": {"Hf": 12.59, "Mg": 4.9, "O": 65.03, "Zr": 17.48}, "method": "One cell of this glass, which learned potentials quenched from the melt and DFT then relaxed. One cell's values scatter about the glass's. Springs kept the hot anions from pairing. So fast a quench leaves more disorder than a real glass has, and the composition may really crystallise or unmix. VASP then calculated the cells in r²SCAN+rVV10 at one k-point, without spin. A cell counts as relaxed if no force is over 0.15 eV/Å. A learned potential proposes how the ions follow a strain or a field, and directions in which it slides are pinned. That can leave one cell's modulus a fifth too high. The moduli are Voigt's averages, an upper bound. Neighbours are counted within 1.32 times the cation's usual distance to its three nearest anions, and their means are over the cations. The mean bond length averages each kind of bond's median. The formation energy is from the elements' crystals and molecules, whose runs had their own cutoff and k-meshes, with no correction. The electrons' responses are plain r²SCAN's. The spectrum is of independent electrons on a finer mesh, with the empty bands raised by HSE06's shift. Tauc's line is fitted where α is 30,000 to 200,000 per cm, and no gap is given where it ends well below the cells' lowest transitions. The index is at 633 nm, from ε∞ in a finite field, with that spectrum's dispersion.", "check_against_measurements": {"summary": "Against measurements on dense films and bulk glasses of oxides and oxynitrides, this method's mean error, and its root-mean-square error in a change, were: density 1% low and 5% (45 cases); Young's modulus 18% low and 21% (29 cases); index 1% high and 3% (34 cases); dielectric constant κ 3% low and 37% (76 cases); Tauc gap 13% low and 23% (31 cases, and 1 with no value). Over amorphous materials of all sorts, they were 1% high and 2% for 50 bond lengths, and 1% high and 13% for 53 coordination numbers. No formation energy or thermal conductivity was compared.", "properties": {"density": {"bar": "met", "least_change_taken_as_resolved": "12%"}, "Young's modulus": {"bar": "missed, with an error in a change of 21% (23% among films), against a bar of 11% and 64% for predicting no change", "least_change_taken_as_resolved": "26%"}, "refractive index": {"bar": "missed, with an error in a change of 4.1% among films, against a bar of 3.5% and 19% for predicting no change", "least_change_taken_as_resolved": "7%"}, "dielectric constant κ": {"bar": "missed, with an error in a change of 37% (45% among films), against a bar of 15% and 90% for predicting no change", "least_change_taken_as_resolved": "57%"}, "Tauc gap": {"bar": "missed, with an error in a change of 23%, against a bar of 9% and 39% for predicting no change", "least_change_taken_as_resolved": "26%"}, "mean bond length": {"bar": "missed, with an error in a change of 2.7% among films, against a bar of 2% and 22% for predicting no change", "least_change_taken_as_resolved": "4%"}, "mean coordination number": {"bar": "missed, with an error in a change of 13% (15% among films), against a bar of 10% and 69% for predicting no change", "least_change_taken_as_resolved": "17%"}}}, "known_limit": "In the comparison with measurements, five of nine films with much La or Zr had a calculated κ of 1.6 to 1.8 times the measured one, though two of LaLuO₃ had a third too little. So a rise in κ that comes from adding either may not be real.", "atoms_in_the_cell": {"Hf": 13, "Mg": 5, "O": 67, "Zr": 18}, "density_g_per_cm3": 6.695, "youngs_modulus_gpa": 127.703, "mean_coordination": 6.167, "mean_bond_length_angstrom": 2.103, "formation_energy_ev_per_atom": -3.617, "static_dielectric_constant": 18.634, "refractive_index": 2.095, "tauc_gap_ev": 5.339, "bulk_modulus_gpa": 116.307, "shear_modulus_gpa": 48.483, "electronic_dielectric_constant": 4.252, "hse06_gap_between_levels_at_gamma_ev": 5.404, "failures": [], "structure_from_the_learned_potential": {"cubic_cell_side_angstrom": 10.857, "positions_angstrom": {"Hf": [[7.723, 6.341, 0.921], [4.518, 2.298, 7.66], [7.199, 3.561, 2.372], [2.384, 0.12, 5.131], [5.193, 1.342, 10.639], [5.677, 8.822, 1.347], [6.668, 4.307, 6.219], [4.695, 0.515, 3.055], [1.984, 5.026, 8.939], [0.651, 7.419, 7.062], [8.344, 8.099, 6.131], [7.943, 10.11, 10.35], [7.622, 0.939, 7.4]], "Mg": [[0.378, 8.186, 3.617], [10.063, 4.467, 1.432], [9.551, 4.999, 7.877], [3.385, 7.64, 9.981], [1.313, 4.934, 3.724]], "O": [[7.531, 6.372, 5.234], [0.689, 1.374, 5.458], [1.628, 9.841, 3.657], [9.927, 0.436, 3.464], [5.748, 2.228, 3.157], [6.351, 10.271, 2.793], [6.426, 5.573, 10.224], [10.825, 6.243, 3.476], [6.269, 4.431, 4.148], [10.504, 2.757, 0.425], [3.071, 3.718, 7.723], [5.904, 10.314, 0.028], [9.812, 6.413, 6.387], [5.103, 5.671, 6.701], [7.234, 8.148, 10.831], [5.061, 3.176, 9.572], [0.037, 3.879, 4.907], [4.386, 8.431, 8.352], [3.978, 9.552, 2.199], [7.443, 5.286, 7.917], [3.118, 1.789, 3.843], [8.499, 3.702, 5.548], [6.691, 2.792, 7.593], [6.72, 8.003, 7.367], [8.203, 4.283, 0.597], [8.395, 5.323, 2.801], [8.996, 2.636, 2.763], [9.671, 1.237, 7.636], [4.532, 7.239, 0.731], [2.712, 9.418, 10.518], [9.709, 8.915, 9.985], [1.088, 8.705, 8.616], [0.097, 6.195, 8.745], [4.829, 7.753, 5.049], [2.906, 1.445, 6.686], [3.95, 0.87, 9.12], [4.375, 10.552, 4.828], [9.675, 0.595, 10.228], [9.091, 3.49, 9.039], [7.143, 1.255, 9.545], [5.66, 0.334, 7.151], [2.843, 9.636, 6.633], [0.484, 3.756, 7.799], [4.023, 5.781, 9.349], [6.446, 2.633, 0.737], [3.743, 1.147, 1.21], [8.15, 10.039, 8.266], [6.044, 5.309, 1.85], [0.734, 8.434, 1.516], [7.046, 9.4, 5.327], [9.256, 8.558, 4.24], [1.591, 7.38, 5.212], [4.077, 5.714, 3.732], [4.974, 3.096, 5.797], [1.811, 3.301, 10.103], [1.938, 6.342, 10.568], [10.126, 8.976, 6.774], [0.986, 3.909, 2.2], [1.094, 0.554, 8.782], [8.495, 10.464, 1.468], [1.061, 0.787, 1.404], [2.614, 4.408, 5.087], [9.731, 6.345, 0.588], [8.148, 0.878, 5.324], [2.335, 6.304, 7.375], [6.928, 7.651, 2.465], [3.666, 3.875, 1.652]], "Zr": [[8.185, 10.185, 3.729], [9.888, 1.093, 1.474], [10.688, 2.299, 9.299], [1.652, 3.062, 6.3], [2.019, 2.678, 1.131], [0.212, 7.498, 10.584], [5.179, 9.34, 6.454], [6.011, 6.471, 3.814], [4.287, 3.563, 3.93], [5.792, 6.547, 8.385], [3.357, 6.432, 5.584], [2.089, 9.893, 1.582], [9.732, 2.047, 4.765], [9.414, 5.418, 4.557], [2.726, 10.202, 8.612], [10.305, 10.17, 8.444], [4.563, 5.225, 0.418], [7.22, 3.529, 9.748]]}}, "structure_relaxed_by_dft": {"cubic_cell_side_angstrom": 10.854, "positions_angstrom": {"Hf": [[7.726, 6.343, 0.924], [4.514, 2.309, 7.656], [7.195, 3.559, 2.374], [2.386, 0.12, 5.141], [5.202, 1.336, 10.628], [5.681, 8.828, 1.344], [6.666, 4.315, 6.214], [4.7, 0.521, 3.058], [1.981, 5.027, 8.939], [0.651, 7.423, 7.06], [8.339, 8.107, 6.144], [7.938, 10.1, 10.33], [7.619, 0.952, 7.394]], "Mg": [[0.375, 8.173, 3.607], [10.058, 4.457, 1.427], [9.543, 5.007, 7.891], [3.388, 7.63, 10.0], [1.31, 4.923, 3.724]], "O": [[7.527, 6.372, 5.243], [0.697, 1.366, 5.446], [1.637, 9.833, 3.657], [9.922, 0.429, 3.45], [5.751, 2.235, 3.162], [6.353, 10.281, 2.782], [6.434, 5.58, 10.226], [10.823, 6.229, 3.464], [6.26, 4.441, 4.145], [10.483, 2.752, 0.414], [3.062, 3.721, 7.717], [5.902, 10.306, 0.015], [9.809, 6.415, 6.387], [5.101, 5.674, 6.701], [7.231, 8.145, 10.823], [5.063, 3.176, 9.565], [0.038, 3.877, 4.926], [4.386, 8.416, 8.368], [3.99, 9.554, 2.202], [7.44, 5.285, 7.914], [3.114, 1.783, 3.828], [8.485, 3.699, 5.524], [6.691, 2.798, 7.592], [6.71, 8.008, 7.361], [8.201, 4.282, 0.606], [8.385, 5.335, 2.803], [8.989, 2.64, 2.767], [9.67, 1.248, 7.621], [4.541, 7.236, 0.74], [2.71, 9.406, 10.523], [9.692, 8.902, 9.964], [1.087, 8.711, 8.619], [0.096, 6.202, 8.741], [4.825, 7.755, 5.053], [2.915, 1.455, 6.666], [3.96, 0.871, 9.111], [4.374, 10.551, 4.83], [9.682, 0.577, 10.21], [9.082, 3.482, 9.033], [7.143, 1.249, 9.544], [5.665, 0.339, 7.141], [2.846, 9.631, 6.641], [0.484, 3.772, 7.81], [4.022, 5.774, 9.357], [6.431, 2.642, 0.737], [3.755, 1.145, 1.209], [8.151, 10.038, 8.241], [6.049, 5.309, 1.853], [0.727, 8.433, 1.51], [7.041, 9.394, 5.314], [9.253, 8.535, 4.246], [1.58, 7.371, 5.21], [4.078, 5.717, 3.733], [4.978, 3.103, 5.795], [1.82, 3.317, 10.12], [1.935, 6.346, 10.568], [10.129, 8.978, 6.767], [0.966, 3.86, 2.226], [1.099, 0.567, 8.765], [8.491, 10.446, 1.453], [1.062, 0.778, 1.396], [2.613, 4.41, 5.089], [9.728, 6.34, 0.581], [8.145, 0.869, 5.322], [2.339, 6.314, 7.384], [6.929, 7.662, 2.468], [3.66, 3.876, 1.68]], "Zr": [[8.183, 10.161, 3.715], [9.881, 1.087, 1.464], [10.687, 2.297, 9.287], [1.642, 3.064, 6.301], [2.031, 2.662, 1.144], [0.21, 7.501, 10.575], [5.178, 9.346, 6.445], [6.013, 6.479, 3.816], [4.285, 3.568, 3.925], [5.783, 6.557, 8.393], [3.355, 6.432, 5.59], [2.092, 9.887, 1.599], [9.727, 2.036, 4.765], [9.408, 5.421, 4.561], [2.729, 10.193, 8.626], [10.304, 10.17, 8.442], [4.571, 5.214, 0.428], [7.216, 3.54, 9.749]]}}, "run_times": ["melt and quench on the learned potential PET-MAD-S 1.6 (with VASP's single points, to correct its pressure), 6 runs (97 to 103 atoms): 4,065 to 4,497 s each on 4 vCPUs (Intel Xeon).", "r²SCAN+rVV10 relaxation in VASP, 6 runs (97 to 103 atoms): 398 to 1,044 s each on 16 vCPUs (AMD EPYC).", "r²SCAN response to a field in VASP, 4 runs (103 atoms): 1,711 to 2,436 s each on 16 vCPUs (AMD EPYC, Intel Xeon).", "r²SCAN+rVV10 force constants in VASP, 4 runs (103 atoms): 498 to 1,680 s each on 16 vCPUs (AMD EPYC, Intel Xeon).", "r²SCAN+rVV10 elastic constants in VASP, 6 runs (97 to 103 atoms): 807 to 1,275 s each on 16 vCPUs (AMD EPYC).", "HSE06 levels in VASP, 4 runs (103 atoms): 176 to 330 s each on 16 vCPUs (AMD EPYC, Intel Xeon).", "r²SCAN optical spectrum in VASP, 4 runs (103 atoms): 882 to 1,161 s each on 16 vCPUs (AMD EPYC)."]}